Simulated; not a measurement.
{"formula": "K4Au3I", "space_group": "R-3m", "property": "Bader charges", "method": {"name": "r²SCAN, with Bader's analysis of the density", "program": "our DFT code", "known_error": "In our tests on over 100 crystals, our DFT code's and VASP's mean charges of an element differed by 0.01 e in the median, and by about 0.3 e at most, in perchlorates, where our DFT code's match a calculation with all the electrons."}, "notes": ["A Bader charge is not an oxidation state: in a salt it's usually smaller, and in an alloy it also counts how the atoms share the space.", "Our own script averages the atoms' charges, and gives any maximum of the density on a bond between two like atoms of a non-metal or metalloid to those atoms.", "The values leave out spin–orbit coupling.", "The remaining notes are on the crystal's structure and ground state.", "In an intermetallic compound, boride, carbide or silicide of a transition metal, the gap in r²SCAN can be too wide as well as too narrow."], "values": {"mean_charges_e": {"K": 0.8, "Au": -0.8, "I": -0.78}, "mean_basin_volumes_Å3": {"K": 21.4, "Au": 42.3, "I": 51.1}}, "structure": {"cell": {"a": 5.634, "c": 28.769}, "sites": [["K", "6c", 0, 0, 0.1188], ["K", "6c", 0, 0, 0.3729], ["Au", "3a", 0, 0, 0], ["Au", "6c", 0, 0, 0.2577], ["I", "3b", 0, 0, 0.5]], "relaxed_in": "r²SCAN", "starting_structure": "a calculated one from the Alexandria database"}, "ground_state": {"method": "r²SCAN", "program": "our DFT code", "energy_above_hull_meV_per_atom": 52, "magnetic_order": "none"}, "run_times": {"this_property": ["Our DFT code, r²SCAN single point with Bader charges (8 atoms, 196 k-points): 21 s on 4 vCPUs (Intel Xeon)."]}}